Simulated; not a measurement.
{"formula": "BeGaF5", "space_group": "C2/c", "property": "effective masses", "method": {"name": "r²SCAN without spin–orbit coupling or phonons, as the bare bands' conductivity masses, averaged over each edge's carriers at 300 K", "program": "The DFT code and BoltzTraP2 26.3.1", "known_error": "We have no test on bands as narrow as its holes', whose masses depend strongly on the functional, and whose real carriers often hop as small polarons, while in our tests the electrons' masses of 12 semiconductors were 8% off HSE06's."}, "notes": ["A carrier's mass is the harmonic mean over directions.", "The distance to the next band is the least at one k-point, among the states within 0.1 eV of the edge.", "The remaining notes are on the crystal's structure and ground state.", "The gap of a halide in r²SCAN is typically 25 to 35% too narrow, by our tests."], "values": {"electron_mass_mₑ": 0.68, "electron_masses_by_direction_mₑ": {"along c": 0.62, "normal to the bc plane": 0.7, "along b": 0.74}, "electron_density_of_states_mass_mₑ": 0.68, "effective_density_of_conduction_states_at_300_K_per_cm3": 1.4e+19, "conduction_bottom_at": "Γ", "distance_to_the_next_conduction_band_eV": 2.67, "hole_mass_mₑ": 6.1, "hole_masses_by_direction_mₑ": {"at 6° from the normal to the bc plane": 3.8, "along b": 6.2, "at 6° from c": 15}, "hole_density_of_states_mass_mₑ": 6.2, "effective_density_of_valence_states_at_300_K_per_cm3": 3.9e+20, "valence_top_at": "Γ", "distance_to_the_next_valence_band_eV": 0.09}, "structure": {"cell": {"a": 6.665, "b": 7.93, "c": 7.082, "beta": 116.17}, "sites": [["Be", "4e", 0, 0.3317, 0.25], ["Ga", "4a", 0, 0, 0], ["F", "4e", 0, 0.9181, 0.25], ["F", "8f", 0.0815, 0.2164, 0.12], ["F", "8f", 0.1946, 0.4436, 0.401]], "relaxed_in": "r²SCAN", "starting_structure": "a calculated one, made by putting other elements into a structure from the Materials Project or the Crystallography Open Database and relaxing it with the learned potential PET-OMat"}, "ground_state": {"method": "r²SCAN", "program": "dft", "energy_above_hull_meV_per_atom": 10, "magnetic_order": "none"}, "run_times": {"this_property": ["r²SCAN single point with band energies, 5 runs (14 atoms, 63 k-points): from 7 s (bands at 107 k-points) to 22 s (bands at 320 k-points) on 16 vCPUs, summing to 51 s.", "BoltzTraP2, band interpolation and Boltzmann transport (14 atoms, 9 bands, 516 irreducible k-points): 11 s on 4 vCPUs (AMD EPYC).", "Together these used 14 vCPU-minutes."]}}